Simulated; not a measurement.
{"formula": "Mn5Ge", "space_group": "Cmmm", "property": "magnetic moments under pressure", "method": {"name": "r²SCAN, from cells of slightly less and more volume with the shape and atoms relaxed, at 0 K", "program": "dft", "known_error": "In our tests of r²SCAN on three strongly magnetic metals, the net moment's fall with pressure was within 12% of the measured one in two of them, but three times too small in YFe₂, and in 29 crystals whose d ln m/d ln V was 1 or more, another meta-GGA found no magnetic order in half, and typically differed by a factor of two in the rest."}, "notes": ["r²SCAN can give V, Cr or Mn moments that are too large, or that the real metal lacks, and may then make it far too soft. In one test, on ten metals in which a third or more of the atoms were of those elements and had at least 1 μB, three bulk moduli were 24 to 43% below the measured ones, and the rest within 18%.", "The remaining notes are on the crystal's structure and ground state.", "r²SCAN can give a metal moments that are too large, or that the real one lacks, and can choose the wrong order.", "r²SCAN's large moments on Mn made several metals' volumes over 5% too large in our tests."], "caution": "The crystal's structure or ground state is in some doubt; see the notes after the results.", "structure": {"cell": {"a": 3.9, "b": 11.036, "c": 3.883}, "sites": [["Mn", "2a", 0, 0, 0], ["Mn", "4i", 0, 0.3343, 0], ["Mn", "4j", 0, 0.1675, 0.5], ["Ge", "2c", 0.5, 0, 0.5]], "relaxed_in": "r²SCAN", "starting_structure": "a calculated one from the Alexandria database"}, "values": {"log_moment_slope_with_log_volume": 0.93, "hydrostatic_bulk_modulus_GPa": 71.6}, "ground_state": {"method": "r²SCAN", "program": "dft", "energy_above_hull_meV_per_atom": 23, "magnetic_order": "ferrimagnetic", "kind_of_order_is_decided_in_this_method": false}, "notes_on_the_results": {"notes": ["With 2% less and more volume (steps of 0.02 in ln V), and the shape and atoms relaxed, in the same magnetic order, the pressure changes by +1.59 and −1.27 GPa, which is a bulk modulus of 71.6 GPa. Each 1% of volume changes a by 0.35%, b by 0.28% and c by 0.37%.", "The integral of the spin density's size, which is 3.07 μB per atom, changes by −1.82% when squeezed and by +1.91% when stretched, so d ln m/d ln V is 0.93. The net moment changes by −0.130 and +0.198 μB per formula unit.", "The remaining notes are on the crystal's structure and ground state.", "The magnetic order is undecided, since the runs disagree on how the lowest states rank.", "In its magnetic order, a distortion shifts atoms by up to 0.08 Å, which is averaged out in the structure that is given."]}, "run_times": {"this_property": ["r²SCAN relaxation in a fixed cell, 8 runs (6 atoms, 972 k-points, spin-polarised): from 30 s (4 steps) to 57 s (5 steps) on 16 vCPUs (AMD EPYC), summing to 5.2 min."]}}